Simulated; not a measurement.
{"formula": "CaSO4·2H2O", "space_group": "C2/c", "property": "dielectric response", "method": {"name": "r²SCAN perturbation theory for the field, and r²SCAN+rVV10 finite displacements for the vibrations, at 0 K", "program": "dft"}, "notes": ["Harmonic stretches of bonds to H lie several per cent above the real ones.", "Any group that turns in the real crystal, and would add to the static permittivity, is held here in one orientation.", "The indices and the reflectance, at normal incidence, hold well below the gap and above the vibrations, and the polarisability is by Clausius and Mossotti's relation. A single permittivity is a mean over directions, and the single index and the reflectance follow from the mean electronic permittivity. The principal indices are listed lowest first, and the birefringence is their spread.", "Tensors have x along a and y in the plane of a and b, and a Born tensor is that of the atom at its site's listed position, with a row for each direction of the field. An element's sites are numbered in the structure's order.", "The listed frequencies are harmonic, at Γ and transverse, with each degenerate set given once. Stability away from Γ wasn't calculated.", "The remaining notes are on the crystal's structure and ground state.", "The gap in r²SCAN+rVV10 is typically 20 to 30% too narrow, by our tests."], "caution": "The crystal's structure or ground state is in some doubt; see the notes after the results.", "structure": {"cell": {"a": 6.224, "b": 15.019, "c": 5.647, "beta": 115.06}, "sites": [["Ca", "4e", 0, 0.1681, 0.25], ["H", "8f", 0.2366, 0.4133, 0.244], ["H", "8f", 0.2492, 0.0024, 0.5886], ["S", "4e", 0, 0.6731, 0.25], ["O", "8f", 0.0866, 0.2712, 0.5929], ["O", "8f", 0.2036, 0.3827, 0.9205], ["O", "8f", 0.2195, 0.0662, 0.5775]], "relaxed_in": "r²SCAN+rVV10", "starting_structure": "a measured one from the Crystallography Open Database"}, "values": {"static_permittivity": 6.53, "electronic_permittivity": 2.41, "ionic_permittivity": 4.12, "refractive_index": 1.55, "principal_refractive_indices": [1.545, 1.552, 1.561], "birefringence": 0.016, "reflectance_below_the_gap": 0.047, "electronic_polarisability_Å3_per_formula_unit": 9.13, "static_permittivity_tensor": [[9.95, 0, -0.11], [0, 4.82, 0], [-0.11, 0, 4.82]], "electronic_permittivity_tensor": [[2.41, 0, -0.02], [0, 2.41, 0], [-0.02, 0, 2.41]], "born_charges_e": [{"site": "Ca", "mean": 2.46, "tensor": [[2.73, 0, -0.1], [0, 2.23, 0], [0.03, 0, 2.43]]}, {"site": "H1", "mean": 0.58, "tensor": [[0.39, -0.03, -0.07], [-0.07, 0.41, 0.29], [-0.16, 0.28, 0.94]]}, {"site": "H2", "mean": 0.58, "tensor": [[0.43, -0.18, 0], [-0.12, 1.03, 0.06], [0.02, -0.05, 0.28]]}, {"site": "S", "mean": 3.51, "tensor": [[3.79, 0, 0.01], [0, 3.34, 0], [0.03, 0, 3.41]]}, {"site": "O1", "mean": -1.53, "tensor": [[-1.67, 0.41, 0.41], [0.44, -1.43, -0.59], [0.41, -0.6, -1.49]]}, {"site": "O2", "mean": -1.53, "tensor": [[-1.51, -0.39, -0.27], [-0.37, -1.56, -0.51], [-0.29, -0.51, -1.52]]}, {"site": "O3", "mean": -1.09, "tensor": [[-0.9, 0.13, -0.02], [0.13, -1.24, -0.03], [-0.01, 0.03, -1.13]]}], "infrared_active_frequencies_cm-1": [80, 106, 120, 177, 180, 201, 209, 226, 242, 244, 334, 335, 417, 433, 493, 506, 527, 590, 598, 615, 640, 668, 680, 997, 1099, 1118, 1138, 1626, 1705, 3508, 3515, 3573, 3628], "permittivity_that_each_adds": [0.11, 1.07, 0.02, 0.25, 0.12, 0.17, 0.03, 0.64, 0.22, 0.43, 0.07, 0.06, 0.0, 0.29, 0.0, 0.08, 0.0, 0.0, 0.05, 0.06, 0.03, 0.03, 0.02, 0.0, 0.1, 0.1, 0.1, 0.01, 0.0, 0.0, 0.02, 0.0, 0.03], "other_optical_frequencies_cm-1": [94, 112, 119, 128, 142, 142, 156, 171, 179, 198, 226, 227, 245, 348, 354, 411, 479, 485, 573, 593, 596, 600, 619, 644, 665, 719, 1003, 1102, 1141, 1143, 1639, 1701, 3506, 3525, 3579, 3596], "highest_polar_longitudinal_frequency_cm-1": 3688}, "measured": ["Measured: refractive index 1.53 (gypsum, at 589 nm).", "Measured: refractive index 1.52 (gypsum, at 589 nm).", "Measured: refractive index 1.52 (gypsum, at 589 nm, single value).", "Measured: size of the birefringence 0.01 (gypsum, at 589 nm).", "Measured: size of the birefringence 0.009 (gypsum, single crystal, at 589 nm).", "Measured: size of the birefringence 0.01 (gypsum, at 589 nm, massive alabaster variety).", "Measured: static permittivity 5.1 (298 K, component eps11).", "Measured: static permittivity 5.24 (298 K, component 22)."], "ground_state": {"method": "r²SCAN+rVV10", "program": "dft", "energy_above_hull_meV_per_atom": 2, "magnetic_order": "none"}, "notes_on_the_results": {"notes": ["Light that passes straight through the layers has indices of 1.545 and 1.561, which differ by 0.016.", "For a field straight across the layers the static permittivity is 4.82. Of the 4.12 that the ions add to the mean permittivity, 1.07 comes from the vibration at 106 cm⁻¹ (kinetic energy 87% O), 0.64 from that at 226 cm⁻¹ (50% O and 45% Ca) and 0.43 from that at 244 cm⁻¹ (60% O and 29% Ca). The lowest vibration that adds 0.1 or more is at 80 cm⁻¹ (96% O), and adds 0.11. The polar vibrations' mean frequency, weighted by what each adds and taken over inverse squares, is 162 cm⁻¹.", "The lowest optical vibration's kinetic energy is 96% O, and the highest one's 93% H.", "The structure's symmetry forbids piezoelectricity.", "The remaining notes are on the crystal's structure and ground state.", "Learned potentials relaxed some other structures of this formula and put them higher, and DFT didn't calculate them, so one may still be lower."], "on_the_method": {"known_error": "In our tests against measurements, in r²SCAN, electronic permittivities of main-group and closed-shell compounds were typically 4% too high (65 crystals), and static ones under 20 were 4% off (85, mostly measured at room temperature), but no tested crystal was molecular or hydrogen-bonded."}}, "run_times": {"this_property": ["r²SCAN+rVV10 finite-difference Γ-point phonons with their ground state (24 atoms, 40 k-points): 92 s on 16 vCPUs (AMD EPYC).", "r²SCAN DFPT permittivity and Born charges with their ground state (24 atoms, 40 k-points, further k-points of its own for the field's response): 13 s on 16 vCPUs (AMD EPYC).", "Together these used 28 vCPU-minutes."]}}